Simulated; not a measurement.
{"formula": "Mn3Au11", "space_group": "C2/m", "property": "surface energy and work function", "of": {"face": "(1 0 0)", "termination": "2 Au, with 2 Au at 0.67 Å and MnAu at 1.31 Å beneath it as cut"}, "method": {"name": "r²SCAN on a slab", "program": "dft", "known_error": "In our r²SCAN tests on four faces of Fe and Ni, work functions were 0.25 to 1.0 eV too low, and Fe's mean surface energy matched measurement; other magnets' are untested."}, "notes": ["The slab was started in the crystal's magnetic order, and no other was tried at the face.", "The surface stress is rough: in our test on one face of a metal, it went from 0.8 to 1.9 N/m with the mesh and the thickness.", "The moments are sizes, for each element's outermost atoms, however deep those lie. Each is within a sphere whose radius is about 0.4 of its atom's shortest bond, so a change in that bond at the face changes the value by that alone.", "The cut breaks 38.2 Au–Au (2.85 to 2.99 Å) and 15.3 Mn–Au (2.87 to 2.91 Å) bonds per nm², for the two new faces together.", "The slab is bare and stoichiometric. A learned potential (PET-OMat) chose its cut and starting positions, from which r²SCAN relaxed it. A reconstruction may have been missed, and no other thickness was tried.", "The values leave out spin–orbit coupling.", "The remaining notes are on the crystal's structure and ground state.", "r²SCAN can give a metal moments that are too large, or that the real one lacks, and can choose the wrong order."], "values": {"surface_energy_J_per_m2": 1.21, "work_function_eV": 4.75, "tensile_surface_stress_averaged_over_directions_N_per_m": 1.1, "outer_atoms_move_out_from_slab_middle_A": {"Au": -0.21}, "moment_within_spheres_of_topmost_atoms_μB": {"Mn": 4.38}, "their_moment_within_spheres_in_the_crystal_μB": {"Mn": 4.31}}, "structure": {"cell": {"a": 9.195, "b": 4.023, "c": 13.017, "beta": 98.16}, "sites": [["Mn", "2a", 0, 0, 0], ["Mn", "4i", 0.4276, 0, 0.6449], ["Au", "2c", 0, 0, 0.5], ["Au", "4i", 0.1411, 0, 0.2154], ["Au", "4i", 0.1402, 0, 0.7109], ["Au", "4i", 0.2845, 0, 0.4288], ["Au", "4i", 0.2871, 0, 0.9307], ["Au", "4i", 0.4316, 0, 0.1421]], "relaxed_in": "r²SCAN", "starting_structure": "a calculated one from the Materials Cloud three-dimensional crystals database, as copied in the data set Massive Atomic Diversity", "slab": {"atoms": 84, "thickness_A": 13.7, "surface_cell": {"a": 4.02, "b": 26.03, "gamma": 90.0}}}, "ground_state": {"method": "r²SCAN", "program": "dft", "energy_above_hull_meV_per_atom": 3, "magnetic_order": "antiferromagnetic"}, "run_times": {"this_property": ["The learned potential PET-OMat, first guess at the structure, which DFT may not use (28 atoms): 16 s on 4 vCPUs (Intel Xeon).", "The learned potential PET-OMat, screening and relaxations of candidate slabs, 3 runs (at most 96 atoms): from 61 s (1 face) to 2.2 min (9 faces) on 16 vCPUs, summing to 4.3 min.", "r²SCAN relaxation in a fixed cell, 5 runs (spin-polarised, cell with vacuum): from 3.4 min (28 atoms, 81 k-points, 4 steps) to 8.9 min (56 atoms, 40 k-points, 4 steps) on 16 vCPUs (Intel Xeon), summing to 29 min.", "r²SCAN single point, 9 runs (spin-polarised): from 3.6 min (28 atoms, 196 k-points, cell with vacuum) to 14 min (56 atoms, 88 k-points, cell with vacuum) on 16 vCPUs (Intel Xeon), summing to 81 min.", "Together these used 31 vCPU-hours.", "These runs were for 5 cuts of its faces together."]}}